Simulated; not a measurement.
{"formula": "RbPa(BO3)2", "space_group": "C2/c", "property": "electric field gradients and quadrupole couplings", "method": {"name": "r²SCAN", "program": "dft", "known_error": "In our tests on 74 crystals, 83 quadrupole couplings of various elements lay typically 10% from the measured ones, and within 25% four times in five, though small ones can be far off."}, "notes": ["The gradients are for atoms at rest. Vzz is the tensor's principal value of largest size. A coupling is the size of eQVzz/h, for the isotope's tabulated quadrupole moment Q (Stone, IAEA, INDC(NDS)-0833, 2021). A site's number counts its element's sites in the structure's order. The gradients are calculated with harder PAW data than usual, which can change the gradients at elements other than Pa by about a tenth.", "Spin–orbit coupling is left out, which can move the gradients at and beside Pa. In our tests it moved some heavy elements' by next to nothing, and Bi's in Bi₂Se₃ by over half.", "The remaining notes are on the crystal's structure and ground state.", "Few compounds of Pa have been made, so a missing competing phase is likelier than usual.", "Where empty 5f levels set the gap, that in r²SCAN can be far narrower than a hybrid functional's, and we haven't tested it against measurement.", "With spin–orbit coupling a gap in r²SCAN is usually too narrow, so it needn't be nearer the real one than the gap without."], "caution": "Some of these results are doubtful; see the notes after them.", "values": {"sites": {"Rb": {"Vzz_1e21_V_per_m2": 4.54, "asymmetry": 0.07, "isotope": "87Rb", "quadrupole_coupling_size_MHz": 14.7, "highest_NQR_line_MHz": 7.34}, "Pa": {"Vzz_1e21_V_per_m2": 10.4, "asymmetry": 0.21, "Vzz_axis": "at 69° to its shortest bond (to O)"}, "B": {"Vzz_1e21_V_per_m2": 3.07, "asymmetry": 0.04, "isotope": "11B", "quadrupole_coupling_size_MHz": 3.01, "highest_NQR_line_MHz": 1.51}, "O1": {"Vzz_1e21_V_per_m2": 5.25, "asymmetry": 0.89, "isotope": "17O", "quadrupole_coupling_size_MHz": 3.25, "highest_NQR_line_MHz": 0.875}, "O2": {"Vzz_1e21_V_per_m2": -5.14, "asymmetry": 0.95, "isotope": "17O", "quadrupole_coupling_size_MHz": 3.18, "highest_NQR_line_MHz": 0.848}, "O3": {"Vzz_1e21_V_per_m2": 5.28, "asymmetry": 0.95, "isotope": "17O", "quadrupole_coupling_size_MHz": 3.27, "highest_NQR_line_MHz": 0.871}}}, "structure": {"cell": {"a": 8.892, "b": 10.008, "c": 7.137, "beta": 106.9}, "sites": [["Rb", "4e", 0, 0.1019, 0.25], ["Pa", "4e", 0, 0.6752, 0.25], ["B", "8f", 0.205, 0.396, 0.2043], ["O", "8f", 0.0943, 0.325, 0.0648], ["O", "8f", 0.1528, 0.1615, 0.7032], ["O", "8f", 0.1754, 0.4751, 0.7487]], "relaxed_in": "r²SCAN", "starting_structure": "a calculated one from the Alexandria database"}, "ground_state": {"method": "r²SCAN", "program": "dft", "energy_above_hull_meV_per_atom": 29, "magnetic_order": "none"}, "notes_on_the_results": {"notes": ["Where the asymmetry is near 1, Vzz's sign and axis say little."]}, "run_times": {"this_property": ["r²SCAN single point with electric field gradients (20 atoms, 144 k-points, 800 eV cutoff): 21 s on 16 vCPUs (AMD EPYC)."]}}